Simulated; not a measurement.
{"formula": "ZnV2O4", "space_group": "P1", "property": "relaxed structure and formation energy", "method": {"name": "r²SCAN+U (U = 1 eV on V)", "program": "dft", "known_error": "On oxides and halides with a U in our tests, it missed measured formation enthalpies by 0.03 eV per atom and volumes by 1% on average. Its competing phases and elements may have used any of our builds. Put on one zero, their energies agreed within 0.13 meV per atom in nine of ten, but about one magnetic run in fifty ended in another state."}, "notes": ["A learned potential took the relaxation's first steps, and DFT finished it. No distortion of lower symmetry was looked for, except any that an order of spins or orbitals brings, so the crystal may be unstable against one.", "The hull is built from a list of measured and predicted phases of these elements, in the same method. Most of those were relaxed by a learned potential and then loosely by DFT, which in a few left the potential's cell as it was.", "The energies of the metals with a U, and of O₂, F₂ and Cl₂, each have a shift that is fitted to measured formation enthalpies.", "A label such as Zn1 counts that element's sites, in the structure's order.", "The formation energy is relative to hcp Zn, V's fitted energy and O₂'s fitted energy.", "In our tests on oxides, the gap in r²SCAN with a U missed measured ones by 0.5 eV on average, and was about as often too wide as too narrow.", "r²SCAN+U can choose the wrong magnetic order, or give one to a crystal that really has none.", "With a U, an order of the d orbitals can distort a crystal far more than it really does."], "caution": "Some of these results are doubtful; see the notes after them.", "values": {"formation_energy_eV_per_atom": -2.238, "energy_above_hull_meV_per_atom": 102, "band_gap_eV": 1.06, "gap_is_direct": false, "least_direct_gap_eV": 1.1, "density_g_per_cm3": 5.11, "volume_Å3_per_atom": 10.74, "magnetic_order": "ferrimagnetic", "kind_of_order_is_decided_in_this_method": true, "net_moment_μB_per_formula_unit": 1.0, "dimensions_of_bonding": 3, "is_polar": true, "nearest_neighbours_Å": {"V–O": 1.9, "Zn–O": 1.96}, "neighbours": {"Zn1 and Zn6": "4 O at 1.96 to 1.97 Å [ZnO₄ tetrahedron]", "Zn2, Zn3, Zn4, Zn5, Zn7 and Zn8": "6 O at 2.05 to 2.14 Å [ZnO₆ octahedron, angles 83 to 96°]", "V1, V2, V5, V6, V8, V10, V11, V13, V14 and V15": "6 O at 1.96 to 2.10 Å [VO₆ octahedron, angles 85 to 96°]", "V3, V4, V7, V9, V12 and V16": "4 O at 1.90 to 1.94 Å [VO₄ tetrahedron, angles 106 to 112°]", "O1, O2, O9, O10, O23, O24, O31 and O32": "2 V at 1.90 to 2.02 Å and 2 Zn at 2.07 to 2.10 Å", "O3, O5, O6, O7, O8, O11, O13, O14, O15, O16, O19, O20, O27 and O28": "3 V at 1.90 to 2.09 Å and 1 Zn at 2.09 to 2.14 Å", "O4 and O12": "1 Zn at 1.97 Å and 3 V at 2.00 to 2.06 Å", "O17, O18, O21, O25, O26 and O30": "2 Zn at 1.96 to 2.10 Å and 2 V at 1.96 to 2.04 Å", "O22 and O29": "4 V at 1.93 to 2.10 Å"}, "shortest_distances_of_other_pairs_Å": {"V–V": 2.93, "Zn–V": 2.94, "Zn–Zn": 2.97}, "lowest_mixture_of_other_formulas": [{"formula": "Zn3V9O16", "space_group": "C2", "share_of_atoms": 0.667, "formation_energy_eV_per_atom": -2.354, "structure_is_by_analogy": true}, {"formula": "V3O5", "space_group": "P-1", "share_of_atoms": 0.191, "formation_energy_eV_per_atom": -2.519, "structure_is_from": "the Materials Project"}, {"formula": "ZnO", "space_group": "P6_3mc", "share_of_atoms": 0.143, "formation_energy_eV_per_atom": -1.71, "structure_is_from": "the Materials Project"}], "energy_above_that_mixture_meV_per_atom": 55}, "measured": ["Measured on ZnV2O4 (Fd-3m): density 5100 kg/m³.", "Measured on ZnV2O4 (spinel, Fd-3m): density 5.16 g/cm³ (X-ray density).", "Measured on V2ZnO4 (Fd-3m): volume 10.62 Å³/atom (diffraction)."], "structure": {"cell": {"a": 5.949, "b": 5.959, "c": 19.765, "alpha": 98.15, "beta": 90.19, "gamma": 119.53}, "sites": [["Zn", "1a", 0, 0, 0], ["Zn", "1a", 0.0331, 0.5643, 0.0948], ["Zn", "1a", 0.1618, 0.3159, 0.4687], ["Zn", "1a", 0.2799, 0.0636, 0.844], ["Zn", "1a", 0.5354, 0.5657, 0.5938], ["Zn", "1a", 0.7518, 0.5004, 0.2508], ["Zn", "1a", 0.788, 0.0662, 0.3445], ["Zn", "1a", 0.908, 0.816, 0.7195], ["V", "1a", 0.0344, 0.5661, 0.5941], ["V", "1a", 0.0348, 0.0655, 0.5941], ["V", "1a", 0.074, 0.1304, 0.1884], ["V", "1a", 0.2469, 0.5005, 0.7511], ["V", "1a", 0.2873, 0.5668, 0.3439], ["V", "1a", 0.2888, 0.0634, 0.3437], ["V", "1a", 0.3212, 0.6302, 0.9398], ["V", "1a", 0.4144, 0.8159, 0.2206], ["V", "1a", 0.4984, 0.0005, 0.5019], ["V", "1a", 0.5376, 0.0681, 0.0944], ["V", "1a", 0.5393, 0.5637, 0.0948], ["V", "1a", 0.5718, 0.131, 0.6872], ["V", "1a", 0.6603, 0.3153, 0.9714], ["V", "1a", 0.7839, 0.0664, 0.8453], ["V", "1a", 0.7851, 0.567, 0.8447], ["V", "1a", 0.8239, 0.6303, 0.4358], ["O", "1a", 0.0766, 0.1761, 0.7842], ["O", "1a", 0.0804, 0.6896, 0.7864], ["O", "1a", 0.1115, 0.1941, 0.2859], ["O", "1a", 0.1225, 0.6996, 0.2842], ["O", "1a", 0.2075, 0.4359, 0.6529], ["O", "1a", 0.2124, 0.9366, 0.6536], ["O", "1a", 0.2453, 0.9382, 0.156], ["O", "1a", 0.2462, 0.4636, 0.1574], ["O", "1a", 0.3297, 0.6733, 0.5342], ["O", "1a", 0.333, 0.1926, 0.5363], ["O", "1a", 0.3553, 0.6918, 0.0374], ["O", "1a", 0.3678, 0.1975, 0.0353], ["O", "1a", 0.4618, 0.9362, 0.4037], ["O", "1a", 0.4659, 0.4363, 0.4021], ["O", "1a", 0.4915, 0.9628, 0.9081], ["O", "1a", 0.4928, 0.4382, 0.9067], ["O", "1a", 0.5735, 0.16, 0.2821], ["O", "1a", 0.5765, 0.6978, 0.2835], ["O", "1a", 0.6035, 0.6947, 0.7867], ["O", "1a", 0.6059, 0.1943, 0.7868], ["O", "1a", 0.7132, 0.4367, 0.1502], ["O", "1a", 0.7126, 0.9369, 0.1548], ["O", "1a", 0.736, 0.9388, 0.6528], ["O", "1a", 0.7391, 0.4578, 0.655], ["O", "1a", 0.8201, 0.6612, 0.0317], ["O", "1a", 0.8236, 0.1951, 0.0335], ["O", "1a", 0.8577, 0.1956, 0.5356], ["O", "1a", 0.8622, 0.6955, 0.5352], ["O", "1a", 0.9585, 0.4361, 0.906], ["O", "1a", 0.9587, 0.9357, 0.8995], ["O", "1a", 0.9882, 0.4382, 0.4019], ["O", "1a", 0.9929, 0.9578, 0.4041]], "relaxed_in": "r²SCAN+U (U = 1 eV on V)", "before_relaxation": {"source": "a calculated one from the Materials Project", "space_group": "Cm", "cell": {"a": 10.543, "b": 6.077, "c": 20.102, "beta": 99.28}, "sites": [["Zn", "2a", 0, 0, 0], ["Zn", "2a", 0.0267, 0, 0.5932], ["Zn", "2a", 0.126, 0, 0.8747], ["Zn", "2a", 0.2469, 0, 0.7493], ["Zn", "2a", 0.2751, 0, 0.3423], ["Zn", "2a", 0.499, 0, 0.499], ["Zn", "2a", 0.75, 0, 0.25], ["Zn", "2a", 0.8735, 0, 0.1244], ["V", "2a", 0.2246, 0, 0.1585], ["V", "2a", 0.3724, 0, 0.6228], ["V", "2a", 0.4729, 0, 0.9072], ["V", "2a", 0.5267, 0, 0.0918], ["V", "2a", 0.625, 0, 0.3731], ["V", "2a", 0.72, 0, 0.6547], ["V", "2a", 0.7761, 0, 0.8428], ["V", "2a", 0.9715, 0, 0.4054], ["V", "4b", 0.0014, 0.2503, 0.2494], ["V", "4b", 0.2495, 0.2497, 0.9999], ["V", "4b", 0.2512, 0.2472, 0.4992], ["V", "4b", 0.4982, 0.2517, 0.7495], ["O", "2a", 0.0568, 0, 0.6952], ["O", "2a", 0.0599, 0, 0.1935], ["O", "2a", 0.1953, 0, 0.0577], ["O", "2a", 0.1999, 0, 0.5618], ["O", "2a", 0.3082, 0, 0.4441], ["O", "2a", 0.308, 0, 0.9409], ["O", "2a", 0.4413, 0, 0.8065], ["O", "2a", 0.4514, 0, 0.3099], ["O", "2a", 0.5502, 0, 0.6873], ["O", "2a", 0.5587, 0, 0.1898], ["O", "2a", 0.6912, 0, 0.0575], ["O", "2a", 0.6915, 0, 0.5557], ["O", "2a", 0.8017, 0, 0.4362], ["O", "2a", 0.8042, 0, 0.9421], ["O", "2a", 0.9388, 0, 0.807], ["O", "2a", 0.9411, 0, 0.3078], ["O", "4b", 0.0698, 0.2397, 0.9395], ["O", "4b", 0.0736, 0.26, 0.4384], ["O", "4b", 0.1758, 0.2673, 0.3096], ["O", "4b", 0.1777, 0.2438, 0.8088], ["O", "4b", 0.3197, 0.239, 0.6871], ["O", "4b", 0.3222, 0.2577, 0.1904], ["O", "4b", 0.4244, 0.2349, 0.56], ["O", "4b", 0.4286, 0.261, 0.059]]}}, "notes_on_the_results": {"notes": ["The crystal's relaxation began in space group Cm with 56 atoms in the primitive cell, and didn't keep that symmetry.", "Through its 4 to 6 O, each Zn shares edges with 0 to 2 Zn and 0 to 6 V, and corners with 0 to 3 Zn (Zn–O–Zn 118 to 121°) and 3 to 9 V. Through its 4 to 6 O, each V shares edges with 0 to 4 Zn and 0 to 4 V, and corners with 0 to 6 Zn and 3 to 9 V (V–O–V 122 to 126°).", "The crystal lies 102 meV per atom above another structure of this formula, one from the Materials Project in space group I4_1/a. That structure has a formation energy of −2.340 eV per atom and 10.6 Å³ per atom, and is listed with 14 atoms in its primitive cell. On its own mesh of k-points, that structure's gap is 1.4 eV in r²SCAN+U (a full calculation may find another magnetic order, and a gap that differs by about 1 eV).", "Against the structure on which the magnetic orders were first compared, the lowest one's relaxation strains the crystal by up to 1.6% and shifts atoms by up to 0.09 Å.", "Occupations of the d shells' natural orbitals, out of 1 for each spin, with U = 1 eV on V: V16, majority 0.98, 0.97, 0.22, 0.21, 0.20 and minority 0.18, 0.17, 0.16, 0.09 × 2; V13, majority 0.97, 0.96, 0.27, 0.24, 0.16 and minority 0.23, 0.21, 0.10, 0.08, 0.07; V12, majority 0.98, 0.97, 0.22, 0.21, 0.20 and minority 0.18, 0.17, 0.16, 0.09 × 2; V9, majority 0.98, 0.97, 0.22, 0.21 × 2 and minority 0.18, 0.17 × 2, 0.09 × 2. Other sites are left out.", "The electrons with a U may settle in several states, and this is the lowest that a search found in this cell. The orbitals with a U have less symmetry than the starting structure, and the atoms were free to follow.", "The band gap runs from the top of the valence bands at the zone-boundary point k = (0.5, −0.5, 0) in the minority spin to the bottom of the conduction bands at the zone-boundary point k = (0.5, 0, −0.5) in the other. The least direct gap within one spin lies at the zone-boundary point k = (0.5, 0, 0). Here k is in the reciprocal axes of the conventional cell."]}, "run_times": {"relaxation_and_ground_state": ["The learned potential PET-OMat, first guess at the structure, which DFT may not use (56 atoms): 12 s on 4 vCPUs (Intel Xeon).", "r²SCAN+U single point, 72 runs: from 19 s (56 atoms, 24 k-points, light settings) to 13 min (112 atoms, 42 k-points, spin-polarised) on 16 vCPUs, summing to 3.3 h.", "r²SCAN+U search for the lowest filling of the orbitals, 3 runs (56 atoms, 9 k-points, spin-polarised, light settings): 1.8 to 21 min each on 16 vCPUs (Intel Xeon), summing to 31 min.", "r²SCAN+U relaxation, 12 runs (spin-polarised): from 3.5 min (56 atoms, 40 k-points, 3 steps) to 34 min (112 atoms, 16 k-points, 16 steps) on 16 vCPUs, summing to 2.4 h.", "r²SCAN+U single point with band energies, 3 runs (56 atoms, 84 k-points, spin-polarised): from 4.5 min (bands at 76 k-points) to 8.7 min (bands at 66 k-points) on 16 vCPUs (Intel Xeon), summing to 18 min.", "Together these used 105 vCPU-hours."]}}